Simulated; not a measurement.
{"formula": "CeMn2I8", "space_group": "C2/m", "property": "altermagnetism and spin splitting", "method": {"name": "r²SCAN+U+rVV10 (U = 1.7 eV on Mn)", "program": "dft", "known_error": "Its classing of a given order agreed with a second analysis for all 137 antiferromagnets in our tests, so it is as sure as the calculated order and structure."}, "notes": ["The values leave out spin–orbit coupling.", "The remaining notes are on the crystal's structure and ground state.", "r²SCAN leaves the 4f electron of trivalent Ce at the Fermi level, which can make an insulator a metal. A partly filled 4f shell has several states in r²SCAN, and a calculation can end in one that is up to 0.1 eV per atom above the lowest.", "In our tests on five chlorides and bromides, the gap in r²SCAN with a U was up to 1.5 eV too narrow.", "With spin–orbit coupling a gap in r²SCAN+U+rVV10 is usually too narrow, so it needn't be nearer the real one than the gap without.", "r²SCAN+U+rVV10 can choose the wrong magnetic order, or give one to a crystal that really has none."], "caution": "The crystal's structure or ground state is in some doubt; see the notes after the results.", "values": {"is_altermagnet": false, "largest_spin_moment_within_a_sphere_μB": 4.49}, "structure": {"cell": {"a": 11.775, "b": 11.582, "c": 8.075, "beta": 115.25}, "sites": [["Ce", "2a", 0, 0, 0], ["Mn", "4i", 0.3402, 0, 0.3728], ["I", "4i", 0.1313, 0, 0.7623], ["I", "4i", 0.474, 0, 0.7418], ["I", "8j", 0.1861, 0.1859, 0.2376]], "relaxed_in": "r²SCAN+U+rVV10 (U = 1.7 eV on Mn)", "starting_structure": "a calculated one from the Alexandria database"}, "ground_state": {"method": "r²SCAN+U+rVV10", "program": "dft", "energy_above_hull_meV_per_atom": 106, "magnetic_order": "antiferromagnetic"}, "notes_on_the_results": {"notes": ["In the calculated order, spins are opposed in all of the Mn–Mn pairs at 3.43 Å. The real crystal's pattern can be another.", "It isn't an altermagnet, since a translation takes one spin's atoms to the other's, which makes the two spins' bands the same at every k-point. None of the orders that were searched is one.", "The remaining notes are on the crystal's structure and ground state.", "The ground state's band edges weren't searched for again with spin–orbit coupling, so its gap with that may be too wide.", "Its Ce comes out tetravalent, with no moment, which is doubtful in a compound without N, O, F or Cl: in our tests Ce was trivalent in all 30 such compounds that had a gap and a measured structure, though most of their formulas ask for that. So the real crystal, if it exists, may have moments on Ce, and then a narrower gap or none, whatever the method's usual error."]}}